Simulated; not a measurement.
{"material": "amorphous Hf₅₆Si₃₈Al₆ oxynitride with 43% N", "family": "amorphous high-κ oxides", "design": {"base": "Hf", "second": "Si", "second_percent": 38, "third": "Al", "third_percent": 6, "fourth": null, "fourth_percent": 0, "nitrogen": 43}, "nominal_atomic_percent": {"Al": 2.29, "Hf": 21.36, "N": 26.6, "O": 35.26, "Si": 14.5}, "method": "One cell of this glass, which learned potentials quenched from the melt and DFT then relaxed. One cell's values scatter about the glass's. Springs kept the hot anions from pairing. So fast a quench leaves more disorder than a real glass has, and the composition may really crystallise or unmix. VASP then calculated the cells in r²SCAN+rVV10 at one k-point, without spin. A cell counts as relaxed if no force is over 0.15 eV/Å. A learned potential proposes how the ions follow a strain or a field, and directions in which it slides are pinned. That can leave one cell's modulus a fifth too high. The moduli are Voigt's averages, an upper bound. Neighbours are counted within 1.32 times the cation's usual distance to its three nearest anions, and their means are over the cations. The mean bond length averages each kind of bond's median. The formation energy is from the elements' crystals and molecules, whose runs had their own cutoff and k-meshes, with no correction. The electrons' responses are plain r²SCAN's. The spectrum is of independent electrons on a finer mesh, with the empty bands raised by HSE06's shift. Tauc's line is fitted where α is 30,000 to 200,000 per cm, and no gap is given where it ends well below the cells' lowest transitions. The index is at 633 nm, from ε∞ in a finite field, with that spectrum's dispersion.", "check_against_measurements": {"summary": "Against measurements on dense films and bulk glasses of oxides and oxynitrides, this method's mean error, and its root-mean-square error in a change, were: density 1% low and 5% (45 cases); Young's modulus 18% low and 21% (29 cases); index 1% high and 3% (34 cases); dielectric constant κ 3% low and 37% (76 cases); Tauc gap 13% low and 23% (31 cases, and 1 with no value). Over amorphous materials of all sorts, they were 1% high and 2% for 50 bond lengths, and 1% high and 13% for 53 coordination numbers. No formation energy or thermal conductivity was compared.", "properties": {"density": {"bar": "met", "least_change_taken_as_resolved": "12%"}, "Young's modulus": {"bar": "missed, with an error in a change of 21% (23% among films), against a bar of 11% and 64% for predicting no change", "least_change_taken_as_resolved": "26%"}, "refractive index": {"bar": "missed, with an error in a change of 4.1% among films, against a bar of 3.5% and 19% for predicting no change", "least_change_taken_as_resolved": "7%"}, "dielectric constant κ": {"bar": "missed, with an error in a change of 37% (45% among films), against a bar of 15% and 90% for predicting no change", "least_change_taken_as_resolved": "57%"}, "Tauc gap": {"bar": "missed, with an error in a change of 23%, against a bar of 9% and 39% for predicting no change", "least_change_taken_as_resolved": "26%"}, "mean bond length": {"bar": "missed, with an error in a change of 2.7% among films, against a bar of 2% and 22% for predicting no change", "least_change_taken_as_resolved": "4%"}, "mean coordination number": {"bar": "missed, with an error in a change of 13% (15% among films), against a bar of 10% and 69% for predicting no change", "least_change_taken_as_resolved": "17%"}}}, "atoms_in_the_cell": {"Al": 2, "Hf": 21, "N": 26, "O": 34, "Si": 14}, "density_g_per_cm3": 7.21, "youngs_modulus_gpa": 172.594, "mean_coordination": 5.189, "mean_bond_length_angstrom": 1.988, "formation_energy_ev_per_atom": -2.53, "static_dielectric_constant": 14.588, "refractive_index": 2.156, "tauc_gap_ev": 4.044, "bulk_modulus_gpa": 135.609, "shear_modulus_gpa": 67.007, "electronic_dielectric_constant": 4.461, "hse06_gap_between_levels_at_gamma_ev": 3.819, "failures": [], "structure_from_the_learned_potential": {"cubic_cell_side_angstrom": 10.565, "positions_angstrom": {"Al": [[9.685, 1.782, 5.905], [7.509, 0.529, 8.5]], "Hf": [[10.315, 9.247, 7.744], [7.309, 4.182, 10.349], [4.671, 3.728, 7.448], [1.197, 9.691, 2.131], [3.24, 7.099, 2.415], [3.911, 5.957, 9.646], [8.093, 5.139, 5.163], [10.168, 1.904, 8.997], [0.607, 4.391, 4.759], [2.03, 2.094, 3.084], [0.719, 7.457, 4.657], [2.716, 2.263, 9.57], [2.757, 8.059, 7.292], [0.912, 7.229, 10.346], [6.998, 8.885, 2.023], [6.526, 0.386, 5.413], [5.482, 7.838, 4.685], [5.065, 3.134, 4.424], [4.418, 10.419, 3.12], [0.026, 3.961, 0.79], [2.151, 1.475, 6.489]], "N": [[7.745, 8.669, 0.051], [0.944, 2.237, 0.086], [8.513, 10.425, 1.814], [4.941, 8.345, 2.671], [9.768, 5.955, 4.13], [3.098, 4.235, 8.852], [7.202, 9.19, 4.243], [3.834, 7.162, 5.896], [2.727, 0.436, 2.203], [8.797, 0.638, 4.677], [0.936, 8.155, 6.482], [9.236, 10.557, 9.288], [3.974, 0.031, 9.618], [8.506, 1.912, 7.473], [4.32, 2.259, 0.272], [6.749, 6.58, 5.687], [2.034, 5.9, 4.11], [2.464, 8.541, 0.831], [6.07, 10.563, 7.416], [8.73, 4.686, 1.731], [1.163, 2.789, 7.912], [3.803, 4.25, 5.675], [6.538, 3.143, 1.425], [3.826, 1.855, 7.711], [7.898, 4.848, 7.23], [6.209, 2.781, 6.123]], "O": [[2.065, 6.485, 8.588], [1.01, 5.035, 6.672], [5.376, 5.694, 8.084], [5.767, 1.319, 3.76], [0.262, 0.864, 2.838], [0.947, 2.303, 5.005], [3.196, 10.107, 7.071], [5.108, 4.889, 0.367], [10.061, 8.904, 3.88], [7.291, 7.518, 8.14], [6.616, 0.961, 9.918], [6.933, 4.117, 3.812], [0.296, 0.551, 6.922], [3.996, 8.016, 9.168], [0.536, 5.017, 9.653], [3.343, 1.683, 4.649], [5.549, 10.516, 1.418], [10.562, 6.429, 1.451], [9.764, 7.636, 9.076], [9.37, 3.493, 5.335], [8.894, 9.154, 6.377], [6.432, 3.309, 8.689], [4.836, 9.8, 5.031], [10.482, 9.064, 0.63], [9.043, 3.189, 10.073], [1.635, 9.082, 9.047], [7.824, 6.02, 10.104], [0.884, 3.75, 2.69], [8.817, 2.42, 2.75], [4.573, 6.013, 3.704], [3.953, 3.431, 2.604], [8.024, 7.208, 2.452], [2.691, 6.058, 0.715], [2.06, 8.461, 3.459]], "Si": [[6.789, 6.2, 7.324], [7.404, 3.204, 7.312], [4.899, 3.476, 1.248], [8.79, 9.455, 4.775], [4.473, 0.264, 7.896], [9.234, 6.162, 2.422], [1.457, 4.643, 8.227], [9.169, 0.886, 2.976], [3.07, 9.16, 9.957], [3.502, 5.769, 4.983], [7.73, 3.551, 2.485], [9.009, 9.798, 0.282], [5.21, 0.819, 0.084], [8.135, 7.474, 9.521]]}}, "structure_relaxed_by_dft": {"cubic_cell_side_angstrom": 10.554, "positions_angstrom": {"Al": [[9.697, 1.788, 5.895], [7.508, 0.538, 8.495]], "Hf": [[10.312, 9.243, 7.74], [7.291, 4.171, 10.33], [4.671, 3.723, 7.436], [1.172, 9.671, 2.13], [3.229, 7.07, 2.416], [3.913, 5.956, 9.639], [8.094, 5.154, 5.149], [10.163, 1.914, 9.0], [0.605, 4.384, 4.739], [2.008, 2.08, 3.062], [0.759, 7.458, 4.667], [2.726, 2.243, 9.562], [2.77, 8.048, 7.297], [0.907, 7.212, 10.314], [6.974, 8.883, 2.033], [6.527, 0.396, 5.407], [5.465, 7.815, 4.688], [5.077, 3.151, 4.392], [4.379, 10.409, 3.134], [0.016, 3.979, 0.792], [2.154, 1.467, 6.456]], "N": [[7.731, 8.666, 0.059], [0.945, 2.255, 0.092], [8.504, 10.427, 1.812], [4.935, 8.332, 2.673], [9.771, 5.969, 4.121], [3.099, 4.231, 8.831], [7.202, 9.175, 4.227], [3.803, 7.14, 5.876], [2.706, 0.434, 2.161], [8.796, 0.634, 4.671], [0.948, 8.153, 6.497], [9.226, 10.55, 9.281], [3.968, 0.038, 9.623], [8.503, 1.902, 7.458], [4.323, 2.279, 0.26], [6.738, 6.568, 5.689], [2.033, 5.878, 4.074], [2.45, 8.511, 0.836], [6.067, 0.0, 7.409], [8.714, 4.694, 1.736], [1.164, 2.787, 7.895], [3.769, 4.201, 5.66], [6.53, 3.126, 1.439], [3.816, 1.85, 7.693], [7.89, 4.851, 7.232], [6.204, 2.778, 6.105]], "O": [[2.079, 6.492, 8.593], [1.014, 5.036, 6.657], [5.36, 5.693, 8.076], [5.743, 1.317, 3.772], [0.262, 0.863, 2.83], [0.912, 2.299, 5.004], [3.191, 10.089, 7.071], [5.12, 4.893, 0.363], [10.075, 8.891, 3.876], [7.273, 7.521, 8.141], [6.613, 0.967, 9.912], [6.929, 4.126, 3.816], [0.31, 0.547, 6.911], [4.0, 8.013, 9.178], [0.539, 5.008, 9.629], [3.316, 1.628, 4.612], [5.525, 10.522, 1.44], [10.553, 6.412, 1.43], [9.749, 7.621, 9.065], [9.345, 3.508, 5.355], [8.892, 9.137, 6.37], [6.428, 3.304, 8.669], [4.847, 9.776, 5.041], [10.463, 9.051, 0.624], [9.035, 3.198, 10.073], [1.624, 9.087, 9.042], [7.821, 6.004, 10.09], [0.871, 3.746, 2.69], [8.818, 2.433, 2.754], [4.585, 5.98, 3.711], [3.937, 3.431, 2.593], [8.008, 7.202, 2.448], [2.694, 6.031, 0.719], [2.077, 8.459, 3.453]], "Si": [[6.785, 6.197, 7.329], [7.411, 3.201, 7.293], [4.899, 3.484, 1.249], [8.79, 9.436, 4.766], [4.469, 0.265, 7.891], [9.228, 6.166, 2.424], [1.461, 4.616, 8.207], [9.16, 0.893, 2.973], [3.061, 9.153, 9.964], [3.487, 5.731, 4.972], [7.721, 3.558, 2.487], [8.993, 9.794, 0.285], [5.209, 0.832, 0.096], [8.125, 7.467, 9.52]]}}, "run_times": ["melt and quench on the learned potential PET-MAD-S 1.6 (with VASP's single points, to correct its pressure), 6 runs (97 to 102 atoms): 8,174 to 8,925 s each on 4 vCPUs (AMD EPYC).", "r²SCAN+rVV10 relaxation in VASP, 6 runs (97 to 102 atoms): 287 to 894 s each on 16 vCPUs (AMD EPYC).", "r²SCAN response to a field in VASP, 4 runs (97 to 102 atoms): 1,320 to 1,897 s each on 16 vCPUs (AMD EPYC).", "r²SCAN+rVV10 force constants in VASP, 4 runs (97 to 102 atoms): 493 to 638 s each on 16 vCPUs (AMD EPYC, Intel Xeon).", "r²SCAN+rVV10 elastic constants in VASP, 6 runs (97 to 102 atoms): 904 to 1,800 s each on 16 vCPUs (AMD EPYC).", "HSE06 levels in VASP, 4 runs (97 to 102 atoms): 133 to 344 s each on 16 vCPUs (AMD EPYC, Intel Xeon).", "r²SCAN optical spectrum in VASP, 4 runs (97 to 102 atoms): 573 to 689 s each on 16 vCPUs (AMD EPYC)."]}